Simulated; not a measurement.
{"material": "amorphous SiO₂/largely crystalline HfO₂ with an oxide layer of 75% Sm and 25% Ta", "family": "dipole layers between amorphous silica and largely crystalline hafnia", "design": {"dopant": "Sm", "codopant": "Ta", "share": 25}, "added_cations_1e14_per_cm2": {"Sm": 5.44, "Ta": 1.81}, "method": "Learned potentials made this structure. NEP89 quenched the two films, and PET-MAD relaxed them, and then, with every mass set to 25 u, melted the middle of the stack at 5000 K, held it at 3200 K for 4.5 ps, cooled it to 1400 K in 9 ps and then to 100 K, and relaxed it. r²SCAN in our DFT code at 500 eV (PAW, Γ point, dipole correction) then relaxed it for up to 12 steps, towards 0.12 eV/Å. Atoms tagged 0 stayed where the potentials put them, and those tagged 2 moved as one body. The undoped stacks' and crystalline oxides' values were calculated beforehand in our DFT code, with the same PAW files. A threshold shift is the vacuum step of a blank, which is the same stack with a layer of HfO₂, less this stack's. The learned potential is poor for open 4f shells, so it melted Y in place of Sm, and only the DFT relaxation tells the two apart. There Sm is trivalent, with its 4f electrons held in the core, so their levels are left out of the gap.", "check_against_measurements": "This method missed its check: for six elements, differences between mean shifts were 0.32 V off, where 0.25 was allowed and predicting no change gives 0.44. That supports a large change's direction, and not its size. The other quantities are unchecked. No measured shift was compared for Sm.", "limits": "There is no silicon channel, gate metal or fixed charge, and the layer was put at the interface by hand. The potentials have no explicit long-range electrostatics. PET-MAD's energies favour large dipoles more than r²SCAN's do, so it probably exaggerates differences between layers. The slab's free faces can set its gap. The melt's height is fixed by an assumed volume for each oxide, which the added thickness mostly repeats.", "note": "This is one small glass. Its step scatters from glass to glass by 0.6 to 1.2 V, depending on the layer, so only the mean of many is a prediction. A state's shares are as our DFT code divides it among the atoms, and another division would give other shares.", "caution": "Some of these results are doubtful; see the notes after them.", "zero_of_the_shifts": "The blank only adds HfO₂ to HfO₂, which should shift nothing, yet its vacuum step lies 0.26 ± 0.05 V from that of the stack with no layer, for an unknown cause. So the zero of these shifts is unsure by about that much, and those from the blank were mostly more negative than the measured ones.", "threshold_shift_of_all_cells_V": {"mean": -0.351, "standard_error": 0.07, "cells": 128, "mean_from_the_stack_with_no_layer": -0.087}, "r2SCAN": {"vacuum_step_hafnia_less_silica_eV": -1.108, "slab_gap_eV": 3.947, "highest_filled_state_shares": {"O": 0.95, "Si": 0.0, "Hf": 0.01, "Ta": 0.0, "Sm": 0.04}, "lowest_empty_state_shares": {"O": 0.37, "Si": 0.0, "Hf": 0.13, "Ta": 0.48, "Sm": 0.02}, "threshold_shift_V": -0.683, "largest_force_left_eV_per_angstrom": 0.48, "dopants": {"Sm": {"effective_coordination_number": 5.1, "oxygen_bond_angstrom": 2.311, "share_of_its_oxygens_on_Si": 0.23, "share_of_its_oxygens_on_Hf": 0.65}, "Ta": {"effective_coordination_number": 4.83, "oxygen_bond_angstrom": 1.928, "share_of_its_oxygens_on_Si": 0.1, "share_of_its_oxygens_on_Hf": 0.6}}, "Si_O_Si_bridges": 45, "oxygens_on_one_Si": 6, "O_O_bonds": 0}, "structure_from_the_learned_potentials": {"cell_angstrom": [10.5, 10.5, 29.0], "elements": "O O Si O Si O Si O O O O Si O Si O O Si O O O O O O Si O O O O Si O O O Si Si Si O O Si O O Si O Si O O Si Si O O Si O Si Si O Si Si O O O O O O O O O O O Si O O Si Si Hf O O Hf O Hf Hf O O O O O O Hf O Hf O O O O O Hf Hf O Hf Hf O O Hf Hf O O Hf Hf Hf O O Hf O Hf O O O O O O Hf Hf O O O Hf O Hf O O O O O O O O O O O O Hf O O O Hf Hf O O O Ta O O Sm O Sm O O Sm O O O O O O Sm Ta Sm Sm", "tags": "1110001100010010101011111100111101111010010011000101000010111001101101012222221122122222112122221221112112112121112222121212112111211111211211211111111111111111111111", "positions_angstrom": [[6.578, 2.481, 10.304], [3.292, 5.586, 9.941], [1.035, 7.494, 11.3], [10.055, 2.446, 8.839], [4.059, 4.326, 5.889], [10.076, 6.903, 7.68], [3.412, 5.594, 11.565], [7.821, 1.044, 12.48], [9.13, 8.247, 5.802], [6.52, 6.773, 7.644], [8.006, 0.011, 5.734], [4.758, 9.25, 10.499], [5.602, 4.932, 5.823], [1.937, 6.441, 5.581], [1.287, 7.598, 9.65], [5.473, 0.71, 6.471], [6.484, 5.663, 11.91], [7.048, 4.171, 7.876], [7.374, 7.026, 12.002], [9.766, 10.467, 7.587], [8.981, 0.505, 10.093], [5.553, 8.066, 9.733], [3.606, 9.741, 9.432], [3.043, 0.734, 9.275], [4.825, 3.757, 9.25], [1.108, 8.772, 12.272], [3.003, 5.303, 5.043], [2.064, 6.485, 7.206], [8.984, 0.237, 11.655], [3.93, 7.671, 14.806], [2.01, 3.51, 9.133], [6.955, 4.716, 13.117], [3.913, 1.186, 6.315], [8.577, 7.712, 11.177], [6.407, 3.87, 9.401], [5.812, 0.014, 10.801], [4.904, 6.06, 11.983], [9.46, 9.825, 6.097], [6.833, 5.066, 10.406], [7.665, 1.368, 7.928], [1.809, 9.397, 5.838], [8.138, 7.854, 9.608], [6.841, 5.403, 6.82], [6.835, 9.361, 7.847], [8.775, 9.171, 11.892], [0.901, 2.522, 9.718], [6.793, 7.977, 8.702], [0.389, 10.054, 5.313], [3.007, 0.001, 5.606], [3.488, 2.739, 13.069], [3.948, 2.685, 5.596], [3.376, 4.345, 8.929], [1.074, 7.456, 8.041], [0.328, 6.162, 5.276], [9.141, 1.09, 8.603], [9.542, 6.713, 6.154], [2.781, 0.075, 14.81], [3.537, 4.511, 7.369], [3.938, 1.668, 10.239], [4.86, 1.967, 12.518], [2.1, 6.435, 11.973], [3.166, 1.264, 7.761], [1.465, 8.93, 7.401], [0.429, 3.042, 11.171], [4.139, 8.859, 11.888], [2.218, 7.992, 5.076], [10.35, 0.779, 12.435], [5.382, 1.573, 10.967], [8.254, 5.712, 6.04], [1.516, 1.009, 9.752], [6.946, 0.243, 6.977], [0.489, 2.326, 12.612], [9.849, 8.676, 23.52], [2.845, 2.178, 21.951], [8.094, 4.582, 23.947], [8.098, 0.768, 22.432], [9.843, 2.18, 21.948], [4.596, 0.768, 22.435], [4.803, 4.973, 18.664], [6.543, 0.923, 18.277], [2.846, 7.426, 21.935], [1.097, 9.82, 23.952], [8.172, 8.85, 20.21], [8.1, 9.824, 23.952], [9.847, 4.899, 22.132], [6.348, 8.677, 23.524], [6.346, 10.153, 22.142], [1.099, 6.014, 22.415], [4.586, 4.84, 16.68], [6.579, 3.668, 18.47], [4.594, 9.824, 23.957], [1.049, 6.284, 20.273], [9.852, 7.426, 21.932], [2.848, 3.432, 23.533], [6.346, 3.435, 23.528], [8.095, 2.138, 23.904], [2.681, 2.08, 19.605], [9.845, 3.432, 23.53], [9.848, 10.153, 22.136], [8.142, 6.227, 20.232], [2.91, 7.531, 19.699], [8.083, 5.112, 18.376], [4.598, 2.136, 23.908], [4.506, 0.922, 20.143], [6.323, 7.677, 19.842], [1.097, 0.767, 22.43], [10.026, 2.115, 19.883], [1.128, 0.942, 20.347], [1.097, 7.378, 23.89], [9.893, 7.622, 19.835], [1.097, 4.576, 23.948], [2.561, 1.601, 16.164], [4.657, 6.248, 20.297], [6.532, 8.884, 18.201], [6.347, 4.9, 22.127], [8.1, 7.384, 23.886], [6.342, 2.179, 21.948], [2.849, 4.896, 22.134], [1.019, 4.786, 18.57], [8.098, 6.017, 22.413], [3.663, 2.857, 14.702], [4.598, 4.581, 23.948], [0.721, 0.663, 16.19], [2.847, 8.675, 23.522], [2.389, 0.362, 18.088], [8.051, 10.118, 18.688], [1.093, 2.133, 23.905], [4.363, 3.346, 19.732], [4.369, 1.524, 16.96], [8.42, 5.413, 16.455], [6.349, 7.429, 21.934], [9.906, 6.212, 18.387], [8.094, 1.244, 20.265], [3.39, 8.141, 17.819], [7.574, 2.606, 15.188], [9.447, 8.71, 17.849], [4.601, 7.383, 23.886], [1.116, 8.704, 19.299], [6.122, 2.132, 19.785], [2.847, 10.151, 22.139], [2.043, 3.018, 17.767], [4.57, 8.729, 20.027], [4.598, 6.015, 22.413], [10.036, 6.912, 16.334], [6.149, 0.08, 14.79], [9.979, 6.92, 11.323], [0.884, 8.539, 16.186], [7.724, 0.895, 14.373], [10.2, 3.125, 13.725], [9.871, 0.635, 18.42], [4.619, 10.02, 18.183], [6.361, 6.256, 18.382], [4.408, 9.413, 13.897], [2.053, 1.955, 12.933], [1.2, 3.44, 20.101], [3.107, 6.58, 16.3], [9.086, 10.284, 14.836], [2.86, 5.713, 18.582], [9.531, 3.675, 18.722], [9.724, 6.609, 14.488], [3.284, 4.117, 12.263], [1.053, 5.636, 16.57], [0.75, 9.746, 14.157], [0.705, 9.89, 17.617], [8.74, 4.655, 14.31], [5.532, 3.03, 15.978]]}, "structure_after_r2SCAN": {"cell_angstrom": [10.5, 10.5, 29.0], "elements": "O O Si O Si O Si O O O O Si O Si O O Si O O O O O O Si O O O O Si O O O Si Si Si O O Si O O Si O Si O O Si Si O O Si O Si Si O Si Si O O O O O O O O O O O Si O O Si Si Hf O O Hf O Hf Hf O O O O O O Hf O Hf O O O O O Hf Hf O Hf Hf O O Hf Hf O O Hf Hf Hf O O Hf O Hf O O O O O O Hf Hf O O O Hf O Hf O O O O O O O O O O O O Hf O O O Hf Hf O O O Ta O O Sm O Sm O O Sm O O O O O O Sm Ta Sm Sm", "tags": "1110001100010010101011111100111101111010010011000101000010111001101101012222221122122222112122221221112112112121112222121212112111211111211211211111111111111111111111", "positions_angstrom": [[6.612, 2.39, 10.262], [3.457, 5.524, 9.931], [1.041, 7.331, 11.239], [10.055, 2.446, 8.839], [4.059, 4.326, 5.889], [10.076, 6.903, 7.68], [3.44, 5.471, 11.555], [7.994, 1.009, 12.454], [9.13, 8.247, 5.802], [6.52, 6.773, 7.644], [8.006, 0.011, 5.734], [4.719, 9.151, 10.517], [5.602, 4.932, 5.823], [1.937, 6.441, 5.581], [1.329, 7.465, 9.625], [5.473, 0.71, 6.471], [6.456, 5.549, 11.94], [7.048, 4.171, 7.876], [7.396, 6.891, 12.003], [9.766, 10.467, 7.587], [9.001, 0.416, 10.049], [5.545, 8.014, 9.721], [3.596, 9.685, 9.444], [3.057, 0.687, 9.263], [4.83, 3.574, 9.146], [1.172, 8.66, 12.072], [3.003, 5.303, 5.043], [2.064, 6.485, 7.206], [9.067, 0.115, 11.6], [4.874, 8.008, 15.261], [2.02, 3.514, 9.135], [6.962, 4.587, 13.113], [3.913, 1.186, 6.315], [8.576, 7.607, 11.157], [6.392, 3.786, 9.368], [5.802, -0.103, 10.876], [4.883, 5.973, 12.116], [9.46, 9.825, 6.097], [6.709, 4.98, 10.415], [7.665, 1.368, 7.928], [1.809, 9.397, 5.838], [8.13, 7.792, 9.602], [6.841, 5.403, 6.82], [6.835, 9.361, 7.847], [8.757, 9.065, 11.861], [0.924, 2.496, 9.685], [6.793, 7.977, 8.702], [0.389, 10.054, 5.313], [3.007, 0.001, 5.606], [3.569, 2.605, 13.017], [3.948, 2.685, 5.596], [3.418, 4.281, 8.915], [1.074, 7.456, 8.041], [0.328, 6.162, 5.276], [9.141, 1.09, 8.603], [9.542, 6.713, 6.154], [3.165, -0.084, 14.666], [3.537, 4.511, 7.369], [3.972, 1.578, 10.249], [4.966, 1.881, 12.492], [2.068, 6.232, 11.936], [3.166, 1.264, 7.761], [1.465, 8.93, 7.401], [0.497, 2.961, 11.171], [4.152, 8.669, 11.904], [2.218, 7.992, 5.076], [10.487, 0.599, 12.297], [5.432, 1.48, 10.943], [8.254, 5.712, 6.04], [1.53, 0.984, 9.715], [6.946, 0.243, 6.977], [0.621, 2.123, 12.538], [10.206, 8.332, 23.304], [3.202, 1.835, 21.735], [8.451, 4.239, 23.73], [8.455, 0.425, 22.215], [10.2, 1.837, 21.732], [4.953, 0.425, 22.218], [5.144, 4.671, 18.472], [6.955, 0.628, 18.0], [3.202, 7.082, 21.719], [1.454, 9.477, 23.736], [8.534, 8.541, 20.012], [8.457, 9.481, 23.736], [10.204, 4.555, 21.916], [6.705, 8.334, 23.308], [6.703, 9.809, 21.926], [1.456, 5.67, 22.198], [4.944, 4.65, 16.472], [6.911, 3.37, 18.229], [4.951, 9.48, 23.741], [1.414, 5.961, 20.067], [10.209, 7.083, 21.716], [3.204, 3.088, 23.317], [6.703, 3.091, 23.312], [8.452, 1.795, 23.688], [3.068, 1.761, 19.435], [10.202, 3.089, 23.314], [10.205, 9.809, 21.92], [8.486, 5.883, 20.024], [3.235, 7.218, 19.525], [8.431, 4.824, 18.156], [4.955, 1.793, 23.692], [4.89, 0.589, 19.92], [6.691, 7.37, 19.63], [1.454, 0.424, 22.214], [10.392, 1.83, 19.675], [1.482, 0.645, 20.151], [1.454, 7.034, 23.674], [10.239, 7.323, 19.657], [1.454, 4.233, 23.732], [2.85, 1.432, 16.059], [4.997, 5.924, 20.099], [6.984, 8.538, 17.966], [6.704, 4.556, 21.91], [8.457, 7.04, 23.67], [6.699, 1.836, 21.732], [3.206, 4.553, 21.918], [1.371, 4.512, 18.362], [8.455, 5.674, 22.196], [3.77, 2.752, 14.624], [4.955, 4.237, 23.732], [1.077, 0.422, 16.093], [3.204, 8.331, 23.306], [2.749, 0.115, 17.958], [8.43, 9.818, 18.474], [1.45, 1.79, 23.689], [4.722, 3.03, 19.524], [4.651, 1.348, 16.87], [8.754, 5.326, 16.259], [6.706, 7.086, 21.718], [10.253, 5.922, 18.21], [8.439, 0.912, 20.049], [3.46, 7.923, 17.665], [8.13, 2.689, 15.202], [9.849, 8.416, 17.648], [4.958, 7.04, 23.67], [1.422, 8.442, 19.233], [6.471, 1.785, 19.532], [3.204, 9.808, 21.923], [2.365, 2.777, 17.592], [4.945, 8.392, 19.714], [4.954, 5.672, 22.197], [10.398, 6.728, 16.202], [6.533, 0.528, 14.839], [9.969, 6.791, 11.272], [1.32, 8.301, 16.04], [8.236, 1.016, 14.357], [10.334, 2.828, 13.716], [10.255, 0.324, 18.254], [5.006, 9.633, 17.728], [6.695, 5.949, 18.188], [5.007, 9.517, 13.791], [2.182, 1.754, 12.837], [1.552, 3.139, 19.892], [3.537, 6.427, 16.041], [9.367, 10.168, 14.837], [3.221, 5.452, 18.343], [9.872, 3.385, 18.508], [10.094, 6.629, 14.321], [3.321, 3.971, 12.199], [1.379, 5.4, 16.364], [1.033, 9.567, 14.062], [1.134, 9.603, 17.506], [8.998, 4.661, 14.082], [5.916, 2.79, 15.774]]}, "notes_on_the_results": {"known_limit": "Where our DFT code holds a lanthanide's 4f shell in the core, it uses pslibrary's PAW files with an added f projector. That projector was set by agreement with VASP, so a repeat in VASP isn't wholly independent. "}, "run_times": ["melt and quench of 2 cells with the learned potential PET-MAD, 64 runs (166 atoms): 3,091 to 5,809 s each on 4 vCPUs (AMD EPYC, Intel Xeon).", "r²SCAN relaxation in our DFT code, 128 runs (166 atoms): 147 to 1,119 s each on 16 vCPUs (AMD EPYC, Intel Xeon).", "HSE06 single point in our DFT code, 4 runs (166 atoms): 480 to 665 s each on 16 vCPUs (AMD EPYC)."]}